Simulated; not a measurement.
{"formula": "BiAlTeO6", "space_group": "P312", "property": "phonon spectrum", "method": {"name": "harmonic phonons by finite displacements in r²SCAN", "program": "The DFT code for the forces and phonopy 4.13 for the interpolation, with our own scripts for the force constants and sums", "known_error": "In our tests of r²SCAN on insulators without moments, the highest optical frequency at Γ, without any longitudinal shift, was typically 1.3% from the measured one (91 crystals) and the entropy at 298 K 1.2% (62), with nine in ten within about 6 and 4%, but one soft polar mode was 30% too low."}, "notes": ["The force constants are from frozen waves at 4 distinct wavevectors, on a superlattice that is at least 10 Å across.", "The LO–TO splitting is from Born charges and ε∞ found by perturbation theory with r²SCAN.", "The optical frequencies at Γ are without the shift of the longitudinal modes.", "The sums over the modes are given whether or not the crystal survives to each temperature, and leave out anharmonicity and thermal expansion.", "An instability between the calculated wavevectors could be missed, as could a weak one to a uniform strain.", "The Debye temperature is that of a Debye spectrum with the same mean frequency, and can lie far from the usual one, which rests on the sound waves.", "The dispersion's lines are in the reciprocal axes of the conventional cell, and run from Γ up to the wave that doubles the primitive cell. A point with * is interpolated, which is least sure for the lowest branches, and can make a real mode imaginary. At ζ = 0 the longitudinal modes have their shift for that direction.", "The vibrations are calculated without spin–orbit coupling, which can shift them with such heavy atoms.", "The remaining notes are on the crystal's structure and ground state.", "With spin–orbit coupling a gap in r²SCAN is usually too narrow, so it needn't be nearer the real one than the gap without."], "structure": {"cell": {"a": 5.078, "c": 5.019}, "sites": [["Bi", "1a", 0, 0, 0], ["Al", "1d", "1/3", "2/3", 0.5], ["Te", "1f", "2/3", "1/3", 0.5], ["O", "6l", 0.0024, 0.3749, 0.2893]], "relaxed_in": "r²SCAN", "starting_structure": "a calculated one from the Open Quantum Materials Database"}, "values": {"has_imaginary_modes": false, "highest_frequency_cm-1": 760, "optical_frequencies_at_gamma_cm-1": [106, 106, 112, 227, 252, 252, 261, 314, 314, 360, 393, 393, 454, 454, 518, 534, 534, 564, 564, 621, 624, 700, 700, 720], "highest_longitudinal_frequency_at_gamma_cm-1": 756, "frequencies_at_zone_boundary_cm-1": {"L": [53, 81, 89, 102, 135, 177, 201, 241, 262, 287, 295, 320, 344, 378, 444, 471, 487, 502, 547, 566, 576, 618, 636, 649, 667, 723, 726], "M": [69, 79, 94, 98, 139, 179, 216, 236, 264, 304, 310, 331, 352, 394, 399, 479, 488, 511, 531, 586, 596, 631, 641, 645, 666, 726, 733], "A": [77, 77, 104, 104, 140, 153, 224, 224, 244, 317, 341, 341, 350, 426, 426, 458, 458, 544, 544, 587, 605, 605, 616, 662, 662, 711, 760]}, "dispersion_cm-1": {"(ζ, 0, 0)": {"ζ = 0": [0, 0, 0, 106, 112, 147, 227, 252, 254, 261, 314, 317, 360, 393, 428, 454, 468, 518, 534, 564, 564, 621, 624, 667, 700, 720, 755], "ζ = 1/4*": [42, 62, 97, 104, 120, 163, 199, 240, 254, 285, 334, 335, 355, 391, 404, 474, 476, 508, 533, 569, 582, 623, 633, 658, 687, 721, 747], "ζ = 1/2": [69, 79, 94, 98, 139, 179, 216, 236, 264, 304, 310, 331, 352, 394, 399, 479, 488, 511, 531, 586, 596, 631, 641, 645, 666, 726, 733]}, "(ζ, ζ, 0)": {"ζ = 0": [0, 0, 0, 106, 112, 147, 227, 252, 254, 261, 314, 317, 360, 393, 428, 454, 468, 518, 534, 564, 564, 621, 624, 667, 700, 720, 755], "ζ = 1/3*": [80, 84, 86, 125, 153, 157, 221, 227, 271, 301, 308, 344, 372, 389, 403, 466, 496, 497, 543, 567, 621, 623, 626, 649, 682, 714, 733], "ζ = 1/2": [69, 79, 94, 98, 139, 179, 216, 236, 264, 304, 310, 331, 352, 394, 399, 479, 488, 511, 531, 586, 596, 631, 641, 645, 666, 726, 733]}, "(0, 0, ζ)": {"ζ = 0": [0, 0, 0, 106, 106, 170, 229, 252, 252, 310, 314, 314, 360, 393, 393, 454, 454, 534, 534, 564, 564, 582, 621, 700, 700, 720, 756], "ζ = 1/4*": [51, 54, 85, 106, 108, 171, 237, 238, 238, 312, 328, 332, 356, 410, 415, 454, 457, 531, 543, 574, 581, 584, 619, 683, 691, 715, 758], "ζ = 1/2": [77, 77, 104, 104, 140, 153, 224, 224, 244, 317, 341, 341, 350, 426, 426, 458, 458, 544, 544, 587, 605, 605, 616, 662, 662, 711, 760]}}, "density_of_states": {"bin_width_cm-1": 40, "percent_of_modes": [0, 6, 8, 5, 4, 5, 5, 6, 7, 5, 4, 5, 5, 5, 7, 7, 6, 3, 6, 0]}, "mean_frequency_cm-1": 394, "mean_frequency_by_element_cm-1": {"Bi": 93, "Al": 414, "Te": 262, "O": 463}, "debye_temperature_of_the_mean_frequency_K": 757, "widest_gap_cm-1": 9, "branch_groups": [{"branches": 15, "range_cm-1": [0, 444], "kinetic_energy_percent": {"O": 54, "Bi": 20, "Te": 16, "Al": 10}}, {"branches": 12, "range_cm-1": [453, 760], "kinetic_energy_percent": {"O": 83, "Al": 12}}], "zero_point_energy_meV_per_atom": 73.3, "vibrational_free_energy_meV_per_atom": {"50 K": 73, "100 K": 72, "200 K": 63, "298 K": 48, "600 K": -33, "1000 K": -195}, "vibrational_entropy_J_per_K_mol_atoms": {"50 K": 1.5, "100 K": 4.7, "200 K": 11.7, "298 K": 18.1, "600 K": 32.6, "1000 K": 44.6}, "isochoric_heat_capacity_J_per_K_mol_atoms": {"50 K": 3.0, "100 K": 6.9, "200 K": 13.8, "298 K": 18.1, "600 K": 22.8, "1000 K": 24.1}, "isochoric_specific_heat_at_298_K_J_per_g_K": 0.354, "mean_on_site_force_constant_N_per_m": {"Bi": 145, "Al": 307, "Te": 767, "O": 234}, "rms_displacement_along_one_axis_at_298_K_Å": {"Bi": 0.075, "Al": 0.067, "Te": 0.056, "O": 0.079}, "rms_displacement_along_one_axis_at_0_K_Å": {"Bi": 0.031, "Al": 0.044, "Te": 0.028, "O": 0.054}, "rms_displacement_by_axis_at_298_K_Å": {"Bi": {"c": 0.073, "perpendicular to c": 0.077}, "Al": {"c": 0.076, "perpendicular to c": 0.061}, "Te": {"c": 0.063, "perpendicular to c": 0.053}, "O": {"c": 0.084, "perpendicular to c": 0.076}}}, "ground_state": {"method": "r²SCAN", "program": "dft", "energy_above_hull_meV_per_atom": 0, "magnetic_order": "none"}, "notes_on_the_results": {"notes": ["The zone's boundary is listed only where a wave doubles the cell. The softest mode there has 69% of its kinetic energy on Bi, 17% on Te and 11% on O, and moves the atoms mostly perpendicular to c. Bi moves furthest.", "The remaining notes are on the crystal's structure and ground state.", "Without spin–orbit coupling, a wide gap in r²SCAN of an oxide of Bi is typically within about 10% of the measured edge of absorption."]}, "run_times": {"this_property": ["r²SCAN single point, 13 runs (9 atoms, 192 k-points): 11 to 19 s each on 4 vCPUs (AMD EPYC), summing to 3.8 min.", "r²SCAN single point, 34 runs (18 atoms, 96 k-points): 6 to 14 s each on 16 vCPUs (AMD EPYC), summing to 6.0 min.", "r²SCAN DFPT permittivity and Born charges with their ground state (9 atoms, 96 k-points, further k-points of its own for the field's response): 18 s on 4 vCPUs (Intel Xeon 6975P-C).", "phonopy, phonon spectrum and thermal properties from given force constants (9 atoms): 4 s on 4 vCPUs (AMD EPYC).", "phonopy, phonon density of states from given force constants (9 atoms): 3 s on 4 vCPUs (AMD EPYC).", "phonopy, phonon dispersion from given force constants (9 atoms): 2 s on 4 vCPUs (AMD EPYC).", "Together these used 1.9 vCPU-hours."]}}